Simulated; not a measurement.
{"formula": "Na2SiO3", "space_group": "Cmc2_1", "property": "relaxed structure and ground state", "method": {"name": "PBEsol", "program": "VASP 6.6.1", "in_general": "The crystal is relaxed with density functional theory in VASP, a plane-wave PAW code, using PBEsol, a GGA functional, with spin. DFT starts from a learned potential's guess (PET-MAD or PET-OMat) where that lies near the starting structure, and from the starting structure too where the guess goes far. A few collinear magnetic orders are tried wherever a moment survives, and the relaxation keeps the starting symmetry unless such an order lowers it. All this is at 0 K, for perfectly ordered crystals, without zero-point energy, spin–orbit coupling, a Hubbard U or long-range dispersion forces. VASP gives the energies, forces and stresses, and our own optimiser moves the atoms and the cell, with the stress corrected for the finite cutoff."}, "values": {"volume_Å3_per_atom": 12.93, "density_g_per_cm3": 2.61, "formation_energy_eV_per_atom": -2.388, "band_gap_eV": 3.89, "least_direct_gap_eV": 4.19, "magnetic_order": "none"}, "structure": {"cell": {"a": 10.556, "b": 6.101, "c": 4.819}, "sites": [["Na", "8b", 0.1652, 0.1612, 0], ["Si", "4a", 0, 0.3419, 0.4628], ["O", "4a", 0, 0.4135, 0.1234], ["O", "8b", 0.1302, 0.2116, 0.5188]], "relaxed_in": "PBEsol", "starting_structure": "a measured one from the Crystallography Open Database", "before_relaxation": {"space_group": "Cmc2_1", "cell": {"a": 10.43, "b": 6.02, "c": 4.81}, "sites": [["Na", "8b", 0.166, 0.161, 0], ["Si", "4a", 0, 0.334, 0.437], ["O", "4a", 0, 0.423, 0.105], ["O", "8b", 0.13, 0.214, 0.5]]}}, "measured": ["Measured at an unlisted temperature: a = 10.430 Å, b = 6.020 Å and c = 4.810 Å (Grund and Pizy, Acta Crystallographica 5, 837, 1952; COD 2310858). The relaxed volume is 2.8% larger. In the measured cell, the relaxed fractional coordinates put every atom within 0.08 Å of its measured place."], "notes_on_the_results": {"notes": ["Relaxed Na₂SiO₃: space group Cmc2_1, 12 atoms in the primitive cell, 12.93 Å³ per atom, 2.61 g/cm³", "Neighbours: Na has 5 O at 2.30 to 2.55 Å [distorted NaO₅ trigonal bipyramid]. Si has 4 O (2 at 1.61, 1 at 1.68 and 1 at 1.69 Å) [SiO₄ tetrahedron, angles 102 to 117°]. O1 has 2 Si at 1.68 and 1.69 Å (132° apart) and 2 Na at 2.40 Å. O2 has 1 Si at 1.61 Å and 4 Na at 2.30 to 2.55 Å. The shortest Na–Si distance is 3.04 Å, Si–Si 3.09 Å and Na–Na 3.11 Å.", "Formation energy: −2.388 eV per atom, from bcc Na (space group Im-3m), Si (space group Fd-3m) and O₂ molecules.", "Magnetism: no moments survive from a start with parallel spins.", "Band gap (PBEsol): 3.89 eV, indirect, from the zone-boundary point k = (0, 0, 0.5) to Γ. The least direct gap is 4.19 eV, at Γ. Here k is in the reciprocal axes of the conventional cell."]}, "run_times": {"this_calculation": ["VASP, PBEsol single point, 2 runs (12 atoms): 33 s (36 k-points, spin-polarised, light settings) and 36 s (120 k-points) on 16 vCPUs (AMD EPYC).", "The learned potential PET-OMat, finite-difference Hessian to precondition DFT's relaxation (12 atoms): 9 s on 4 vCPUs (AMD EPYC).", "VASP, PBEsol relaxation (12 atoms, 36 k-points, 3 steps): 38 s on 16 vCPUs (AMD EPYC).", "VASP, PBEsol single point with band energies (12 atoms, 72 k-points, bands at 107 k-points): 1.8 min on 16 vCPUs (Intel Xeon).", "Together these used 57 vCPU-minutes."]}}